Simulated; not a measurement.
{"formula": "Re", "space_group": "P6_3/mmc", "property": "relaxed structure and ground state", "method": {"name": "r²SCAN", "program": "dft", "spin_orbit_shift_from": {"band gap": "r²SCAN+SOC"}, "in_general": "The crystal is relaxed with density functional theory in a plane-wave PAW code, using r²SCAN, a meta-GGA functional, with spin. DFT starts from a learned potential's guess (PET-MAD or PET-OMat) where that lies near the starting structure, and from the starting structure too where the guess goes far. A few collinear magnetic orders are tried wherever a moment survives, and the relaxation keeps the starting symmetry unless such an order lowers it. All this is at 0 K, for perfectly ordered crystals, without zero-point energy, spin–orbit coupling, a Hubbard U or long-range dispersion forces."}, "values": {"volume_Å3_per_atom": 14.7, "density_g_per_cm3": 21.04, "formation_energy_eV_per_atom": 0.0, "cohesive_energy_eV_per_atom": 7.54, "band_gap_eV": 0.0, "formation_energy_with_spin_orbit_eV_per_atom": 0.0, "band_gap_with_spin_orbit_eV": 0.0, "magnetic_order": "none"}, "structure": {"cell": {"a": 2.758, "c": 4.462}, "sites": [["Re", "2c", "1/3", "2/3", 0.25]], "relaxed_in": "r²SCAN", "starting_structure": "a measured one from the Crystallography Open Database", "before_relaxation": {"space_group": "P6_3/mmc", "cell": {"a": 2.761, "c": 4.458}, "sites": [["Re", "2c", "1/3", "2/3", 0.25]]}}, "measured": ["Measured at an unlisted temperature: a = 2.761 Å and c = 4.458 Å (Wyckoff, Crystal Structures, volume 1, 1963; COD 9008512). The relaxed volume is 0.1% smaller."], "notes_on_the_results": {"notes": ["Relaxed Re: space group P6_3/mmc, 2 atoms in the primitive cell, 14.70 Å³ per atom, 21.04 g/cm³", "Neighbours: Re has 12 Re (6 at 2.74 and 6 at 2.76 Å) [anticuboctahedron].", "Formation energy: 0.000 eV per atom, from hcp Re (space group P6_3/mmc).", "Magnetism: no moments. No lower state came from starting with parallel spins.", "Band gap (r²SCAN): none, so it is a metal. The density of states at the Fermi level, averaged over about 0.1 eV, is 0.71 per eV per atom.", "In r²SCAN it is a metal with spin–orbit coupling and without it. The coupling lowers the density of states at the Fermi level by 0.07 per eV per atom, to 0.64.", "In r²SCAN the coupling hardly changes the formation energy."]}, "run_times": {"this_calculation": ["r²SCAN single point, 3 runs (2 atoms): from 1 s (2,250 k-points, light settings) to 6 s (2,250 k-points, spin-polarised, light settings) on 4 vCPUs (AMD EPYC), summing to 10 s.", "r²SCAN relaxation, 2 runs (2 atoms, 4 steps): 8 s (3,564 k-points) and 16 s (8,640 k-points) on 4 vCPUs (AMD EPYC).", "r²SCAN single point with band energies (2 atoms, 1,764 k-points, bands at 502 k-points): 10 s on 4 vCPUs (Intel Xeon).", "r²SCAN single point with density of states (2 atoms, 5,733 k-points): 4 s on 4 vCPUs (AMD EPYC).", "r²SCAN+SOC single point with density of states (2 atoms, 5,733 k-points): 13 s on 16 vCPUs (AMD EPYC).", "Together these used 6.7 vCPU-minutes."]}}